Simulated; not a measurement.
{"formula": "FePt2Cu2", "space_group": "C2/m", "property": "band gap", "method": {"name": "HSE06, without phonons or spin–orbit coupling", "program": "dft", "known_error": "In our tests HSE06 closed several narrow gaps, of up to 0.3 eV, and an optical one of 0.75 eV. A zero can also be false where the real crystal has a lower symmetry."}, "notes": ["The remaining notes are on the crystal's structure and ground state.", "r²SCAN puts the magnetic metals Cr, Fe and Co too low in energy beside many of their compounds, so one that has been made can seem unstable, most of all where that element is among its competing phases.", "r²SCAN can give a metal moments that are too large, or that the real one lacks, and can choose the wrong order."], "structure": {"cell": {"a": 8.207, "b": 3.799, "c": 5.77, "beta": 132.18}, "sites": [["Fe", "2a", 0, 0, 0], ["Pt", "4i", 0.407, 0, 0.197], ["Cu", "4i", 0.1942, 0, 0.589]], "relaxed_in": "r²SCAN", "starting_structure": "a calculated one from the Alexandria database"}, "values": {"band_gap_eV": 0.0}, "ground_state": {"method": "r²SCAN", "program": "dft", "energy_above_hull_meV_per_atom": 70, "band_gap_eV": 0.0, "band_gap_with_spin_orbit_eV": 0.0, "magnetic_order": "ferromagnetic"}, "notes_on_the_results": {"notes": ["Neither spin has a gap at the Fermi level in HSE06."]}, "run_times": {"this_property": ["HSE06 single point with band energies (5 atoms, 245 k-points, bands at 16 k-points, spin-polarised): 29 s on 16 vCPUs (AMD EPYC).", "HSE06 single point (5 atoms, 245 k-points, spin-polarised): 27 s on 16 vCPUs (AMD EPYC).", "Together these used 15 vCPU-minutes."]}}